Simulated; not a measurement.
{"formula": "PdAlIrO6", "space_group": "P-31c", "property": "plasma frequency and Fermi velocity", "method": {"name": "r²SCAN", "program": "The DFT code and BoltzTraP2 26.3.1", "known_error": "In our tests on 28 metals, its plasma frequencies missed the measured ones by 13% in the median and were mostly too high, most of all in the magnets Fe and FeSn, at 1.7 and 2.6 times the measured."}, "notes": ["BoltzTraP2 interpolated the bands from 140 irreducible k-points. The sums over the Fermi surface are at 300 K, without spin–orbit coupling. The plasma frequency is Drude's, unscreened. All electrons are taken to have one mean free path λ, which isn't calculated. Correlations that make electrons heavier are left out.", "These are the figures of the magnetic order that is given, and can change much with that order.", "The remaining notes are on the crystal's structure and ground state.", "Without a U, r²SCAN can turn an insulating oxide or halide with moments into a metal.", "The magnetic orders were compared without spin–orbit coupling, which is strong on Ir, and can change which is lowest.", "r²SCAN can give a metal moments that are too large, or that the real one lacks, and can choose the wrong order."], "caution": "The crystal's structure or ground state is in some doubt; see the notes after the results.", "structure": {"cell": {"a": 4.93, "c": 8.533}, "sites": [["Pd", "2b", 0, 0, 0], ["Al", "2c", "1/3", "2/3", 0.25], ["Ir", "2d", "2/3", "1/3", 0.25], ["O", "12i", 0.0092, 0.3544, 0.1293]], "relaxed_in": "r²SCAN", "starting_structure": "a calculated one from the Alexandria database"}, "values": {"plasma_frequency_eV": 1.69, "rms_fermi_velocity_1e5_m_per_s": 1.89, "resistivity_times_mean_free_path_1e-16_ohm_m2": 38.9, "lowest_plasma_frequency_eV": 1.41, "highest_plasma_frequency_eV": 2.13, "resistivity_times_mean_free_path_along_best_axis_1e-16_ohm_m2": 25.3, "resistivity_times_mean_free_path_along_worst_axis_1e-16_ohm_m2": 53.1, "spin_polarisation_of_current_percent": -98}, "ground_state": {"method": "r²SCAN", "program": "dft", "energy_above_hull_meV_per_atom": 84, "magnetic_order": "ferromagnetic", "kind_of_order_is_decided_in_this_method": false}, "notes_on_the_results": {"notes": ["The plasma frequency is 1.41 eV in the ab plane and 2.13 along c, with a root mean square of 1.69.", "The resistivity times λ is 53.1 × 10⁻¹⁶ Ω m² in the ab plane and 25.3 along c, with a harmonic mean of 38.9.", "The mean plasma frequency is 0.16 eV for the majority spin and 1.68 eV for the minority spin, which add in squares. In these sums the two spins have 0.02 and 0.28 states per eV and atom, with root-mean-square velocities of 0.64 and 1.96 × 10⁵ m/s. With one relaxation time, the current's spin polarisation is 98%, in favour of the minority spin.", "The remaining notes are on the crystal's structure and ground state.", "The magnetic order is undecided, since the lowest states are too close to rank with confidence.", "The Ir ions lie on a symmetry axis and, by a rough count from the net moment, may have their d level partly filled. Uniform strains that split it led to no clearly lower state, but no run started from a Jahn–Teller distortion that alternates from ion to ion. So r²SCAN could have missed a gap that needs such a distortion, or an order of the orbitals or charges."]}, "run_times": {"this_property": ["r²SCAN single point with band energies, 3 runs (18 atoms, 600 k-points, spin-polarised): from 21 s (bands at 72 k-points) to 42 s (bands at 320 k-points) on 16 vCPUs (AMD EPYC), summing to 90 s.", "BoltzTraP2, band interpolation and Boltzmann transport, 2 runs (18 atoms): 4 s (11 bands, 72 irreducible k-points) and 5 s (12 bands, 140 irreducible k-points) on 4 vCPUs (AMD EPYC).", "Together these used 25 vCPU-minutes."]}}